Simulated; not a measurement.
{"molecule": "In(dmae)", "what": "The cross section and rate for the ionisation of (2-dimethylaminoethoxo)indium by electrons, with its polarisability, in the gas", "formula": "C4H10InNO", "ligands": {"dmae": "2-dimethylaminoethoxo"}, "about": "Each species is calculated as one molecule in vacuum, in its lowest form found. Molecules are chosen to fill series, and some have never been made.", "series": ["The ions of M(dmae), in the gas", "The ions of InX, in the gas", "The ions of InMeₙ(dmae), in the gas"], "method": {"structure": "The lowest form found of the neutral, a singlet, from starts that the learned potential OrbMol-v2 proposed. It was relaxed in ωB97X-D3(BJ), in PySCF.", "cross_section": "The binary-encounter-Bethe (BEB) model of Kim and Rudd (Phys. Rev. A 50, 3954), a formula with no fitted constant, on the binding and kinetic energies of Hartree–Fock orbitals from PySCF 2.15.1. Those are in def2-TZVP. The level with the largest share (92%) of the orbital that ωB97X-D3(BJ)'s ion lacks is moved to ωB97M-V's vertical ionisation energy, as is any that lies above that, and the others keep Hartree–Fock's energies, which are often too deep. The rates depend strongly on those levels, so they're rougher than the peak. It's the total over all the ions that a collision gives, but leaves out excitation followed by autoionisation. Orbitals of like energies are listed together. Atoms beyond Ne have that basis uncontracted, and SBKJC core potentials, after Huo and Kim (Chem. Phys. Lett. 319, 576). Ionisation from those cores is left out.", "on_G₀W₀'s_levels": "The same sum, on ωB97X-D3(BJ)'s orbitals in that basis, with their binding energies from PySCF's G₀W₀ (density-fitted, by analytic continuation), and with no level moved. Each estimates a band of the photoelectron spectrum, without spin–orbit coupling, though beyond about 20 eV a real band often breaks up into satellites. Levels that DFT puts deeper than 40 eV only keep DFT's energies, and are marked so. A level's make-up is Löwdin's, in the free atoms' orbitals.", "dipole_and_polarisability": "ωB97M-V without its VV10 term, in PySCF, with all electrons in x2c-TZVPPall and diffuse functions. The polarisability is the electronic part alone, from the dipole in small static fields."}, "checks_against_measurements": ["On 13 measured peak cross sections of main-group molecules (etchants, CO2 and halides of Si, Ga, Ge and Sn), BEB on Hartree–Fock's levels is off by a mean of 1.54 Å² (20.6%), and it misses the limits that were set beforehand (20% in values, 50% in their differences, and 85% of those with the right sign). Its mean signed error is -9.8%, and its largest is 3.71 Å². Its differences between related molecules are 38% off, and 10 of the 11 that are clearly not zero have the right sign. On those 13, BEB on G₀W₀'s levels is off by 22.7%, and misses the limits too. On 7 more (alcohols, oxides of nitrogen and C2H2), which are too few to judge, the two are off by 12.5% and 20.6%, or 16.1% and 19.5% with a rough value for SiMe4.", "The rates, and the cross sections away from the peak, aren't checked.", "On 240 measured photoelectron bands up to 20 eV, of 50 small closed-shell molecules with no metal (matched in order), G₀W₀ is off by a mean of 0.24 eV (1.6%) and at most 1.0 eV, which passes the limit of 3% that was set beforehand. On 58 measured first bands of closed shells, many with heavy atoms, G₀W₀ is off by a mean of 0.15 eV (1.3%) and at most 0.5 eV, which passes the limit of 3% that was set beforehand. Radicals' aren't checked.", "On 16 measured polarisabilities (of hydrides, halides, three metallocenes and OsO4), ωB97M-V is off by a mean of 0.31 Å³ (3.6%), which passes the limit of 6% that was set beforehand, as do its trends. It had no case like this one, so this counts as unchecked."], "vertical_ionisation_energy_eV": {"ωB97M-V": 7.82, "PBE0-D3(BJ)": 7.59, "r²SCAN-D4": 7.51, "B2GP-PLYP-D3(BJ)": 7.8, "CCSD(T)": 7.87}, "Hartree–Fock_orbitals_[binding_eV,kinetic_eV,electrons]": [[7.7, 24.3, 2, "moved to the ionisation energy"], [10.4, 51.9, 2], [10.8, 53.8, 2], [11.6, 40.9, 2], [13.8, 36.1, 2], [14.2, 41.3, 2], [14.7, 32.6, 2], [14.9, 43.0, 2], [15.5, 29.3, 2], [15.7, 32.5, 2], [16.4, 32.9, 2], [17.5, 33.8, 2], [18.4, 28.8, 4], [21.4, 40.8, 2], [23.7, 41.7, 2], [26.6, 101.4, 10], [26.8, 121.5, 2], [27.3, 57.1, 2], [34.0, 56.7, 2], [34.8, 57.8, 2], [96.2, 89.5, 6], [143.5, 59.7, 2], [306.5, 436.0, 8], [424.3, 601.9, 2], [557.2, 794.5, 2]], "BEB_cross_section_Å²": {"8 eV": 0.0494, "10 eV": 0.626, "12 eV": 1.42, "15 eV": 2.9, "20 eV": 6.26, "30 eV": 11.6, "50 eV": 16.5, "70 eV": 17.7, "100 eV": 17.5, "200 eV": 14.4, "500 eV": 8.71, "1000 eV": 5.36}, "its_peak": {"eV": 80, "Å²": 17.8}, "BEB_rate_coefficient_for_Maxwellian_electrons_m³_per_s": {"kT = 2 eV": {"value": 7.8e-16, "with_the_methods'_highest_and_lowest_ionisation_energies": [7.6e-16, 9.3e-16]}, "kT = 3 eV": {"value": 4.7e-15, "with_the_methods'_highest_and_lowest_ionisation_energies": [4.6e-15, 5.2e-15]}, "kT = 5 eV": {"value": 2.5e-14, "with_the_methods'_highest_and_lowest_ionisation_energies": [2.5e-14, 2.7e-14]}, "kT = 10 eV": {"value": 1.2e-13, "with_the_methods'_highest_and_lowest_ionisation_energies": [1.2e-13, 1.2e-13]}}, "on_G₀W₀'s_levels": {"G₀W₀_levels_[binding_eV,kinetic_eV,electrons,make-up]": [[7.9, 33.1, 2, "46% In 5s, 20% O 2p"], [8.9, 54.1, 2, "72% O 2p"], [9.4, 54.8, 2, "45% O 2p, 27% N 2p"], [10.6, 40.2, 2, "22% N 2p, 22% In 5s"], [12.8, 35.6, 2, "50% C 2p, 32% H 1s"], [13.1, 41.6, 2, "45% C 2p, 20% H 1s"], [13.7, 43.4, 2, "35% C 2p, 34% O 2p"], [13.8, 32.3, 2, "54% C 2p, 37% H 1s"], [14.5, 31.0, 4, "58% C 2p, 30% H 1s"], [15.1, 33.3, 2, "52% C 2p, 24% H 1s"], [16.2, 35.0, 2, "47% C 2p, 20% H 1s"], [16.8, 29.2, 4, "51% C 2p, 20% H 1s"], [19.1, 42.6, 2, "29% H 1s, 26% C 2p"], [21.0, 44.7, 2, "28% H 1s, 27% C 2s"], [23.2, 118.3, 10, "96% In 4d"], [23.6, 39.6, 2, "45% C 2s, 29% H 1s"], [23.8, 46.2, 2, "43% C 2s"], [28.7, 64.5, 2, "46% O 2s"], [29.4, 50.1, 2, "31% N 2s, 26% C 2s"], [83.8, 89.8, 6, "100% In 4p", "DFT's"], [127.0, 60.5, 2, "100% In 4s", "DFT's"], [280.5, 435.5, 8, "99% C 1s", "DFT's"], [393.1, 601.4, 2, "100% N 1s", "DFT's"], [520.9, 793.9, 2, "100% O 1s", "DFT's"]], "BEB_cross_section_Å²": {"8 eV": 0.0261, "10 eV": 0.691, "12 eV": 1.73, "15 eV": 3.63, "20 eV": 7.69, "30 eV": 13.8, "50 eV": 19.2, "70 eV": 20.4, "100 eV": 20.1, "200 eV": 16.3, "500 eV": 9.81, "1000 eV": 6.02}, "its_peak": {"eV": 76, "Å²": 20.5}, "BEB_rate_coefficient_for_Maxwellian_electrons_m³_per_s": {"kT = 2 eV": 9e-16, "kT = 3 eV": 5.6e-15, "kT = 5 eV": 3.1e-14, "kT = 10 eV": 1.4e-13}, "agreement": "Its first level, at 7.88 eV, is 1% above ωB97M-V's vertical ionisation energy. Its peak is 15% above that on Hartree–Fock's levels, and its rate at kT = 3 eV is 20% above theirs."}, "in_ωB97M-V": {"dipole_moment_D": 4.09, "mean_polarisability_Å³": 16.2}, "atoms_in_ωB97X-D3(BJ)_Å": "In 0.000 0.000 0.000; O -0.767 -0.556 -1.841; C -0.391 -1.737 -2.467; C 0.986 -2.222 -2.000; N 1.087 -2.223 -0.534; C 0.220 -3.223 0.086; C 2.466 -2.365 -0.078; H -0.332 -1.609 -3.568; H -1.140 -2.543 -2.303; H 1.217 -3.227 -2.412; H 1.751 -1.521 -2.373; H 0.490 -4.252 -0.223; H 0.302 -3.153 1.181; H -0.828 -3.040 -0.194; H 2.903 -3.339 -0.373; H 3.083 -1.562 -0.507; H 2.506 -2.282 1.019", "run_times": ["ωB97X-D3(BJ) relaxations of a neutral species, with its vibrations, and its single points in four functionals and with spin–orbit coupling, and its ions at that structure, its Hartree–Fock orbitals and its dipole in small fields, in PySCF (17 atoms): 899 s on 8 vCPUs (AMD EPYC).", "ωB97X-D3(BJ) single points of a neutral and its cation, with the neutral's Hartree–Fock orbitals and G0W0 levels, in PySCF (17 atoms): 84 s on 8 vCPUs (AMD EPYC)."]}